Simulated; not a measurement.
{"formula": "LaY2Ni4In2", "space_group": "C2/m", "property": "orbital make-up of the electronic states", "method": {"name": "r²SCAN, with Löwdin's projections of the states", "program": "our DFT code", "known_error": "In our tests on 61 crystals, our DFT code and VASP agreed within 0.05 eV on a centre and 1 point on a share nine times in ten, but another choice of orbitals often changes a share by 10 to 60% of itself, and typically moves a centre by 0.1 eV, or by 0.3 for an early metal's d and 0.7 for a metal's p."}, "notes": ["Our DFT code projects the states on free atoms' orbitals, made orthogonal by Löwdin's method, and our own script averages over energy, so counts and shares are approximate.", "A shell's centre is the mean energy of the middle 80% of its filled states, over all its element's atoms, and its marks are the means around their 10% and 90% points. Its count includes its share of the bonds, so a formally empty shell has one too.", "Energies are from the Fermi level, and states are counted down to −12 eV, or −17 for La 5d, Y 4d, In 5s and In 5p. A shell may have gaps between its marks, so its centre is a mean and needn't be a level. Weight in a distant band can pull a mark far out, and the centre too.", "Densities of states are of both spins, and are converged to about 5%, except beside narrow peaks and in dips. Those at the Fermi level are averaged over about 0.1 eV, so beside a steep edge they take in its tail.", "The rest of the states lies in shells that aren't named, such as most elements' outer s, or in no orbital, as between the atoms. Most metals' empty p shells aren't projected on, so their neighbours' counts and shares take in part of that weight.", "The d shells of La and Y are wide enough to take in part of the neighbours' states, so their weight in the filled states and at the Fermi level can be too high.", "The f shell of La is empty in the free atom, so its count is mixed in from other states, and its weight in the filled states and at the Fermi level depends much on the projection.", "These states are calculated without spin–orbit coupling, which would split In 5p."], "values": {"filled_shells": {"La 5d": {"electrons_per_atom": 2.2, "centre_eV": -2.36, "lower_mark_eV": -5.6, "upper_mark_eV": -0.4}, "La 4f": {"electrons_per_atom": 0.2, "centre_eV": -1.69, "lower_mark_eV": -3.2, "upper_mark_eV": -0.4}, "Y 4d": {"electrons_per_atom": 2.1, "centre_eV": -2.1, "lower_mark_eV": -4.9, "upper_mark_eV": -0.4}, "Ni 3d": {"electrons_per_atom": 8.9, "centre_eV": -1.81, "lower_mark_eV": -2.7, "upper_mark_eV": -0.9}, "In 5s": {"electrons_per_atom": 1.2, "centre_eV": -6.34, "lower_mark_eV": -7.5, "upper_mark_eV": -2.9}, "In 5p": {"electrons_per_atom": 2.5, "centre_eV": -2.54, "lower_mark_eV": -4.5, "upper_mark_eV": -0.5}}, "states_at_the_fermi_level_per_eV_per_atom": 0.71, "mean_states_per_eV_per_atom_in_ranges_from_the_fermi_level": {"−1.5 to 0 eV": 1.09, "−0.3 to 0 eV": 0.67, "0 to 0.3 eV": 0.73, "0 to 1.5 eV": 0.76}, "shares_at_the_fermi_level_percent": {"Ni 3d": 36, "Y 4d": 20, "In 5p": 19, "La 5d": 12, "La 4f": 1, "In 5s": 1, "the rest": 10}, "states_at_the_fermi_level_per_eV_per_atom_of_its_element": {"La 5d": 0.79, "La 4f": 0.075, "Y 4d": 0.64, "Ni 3d": 0.58, "In 5s": 0.031, "In 5p": 0.6}}, "structure": {"cell": {"a": 9.919, "b": 4.334, "c": 8.429, "beta": 95.26}, "sites": [["La", "2a", 0, 0, 0], ["Y", "4i", 0.3703, 0, 0.6143], ["Ni", "4i", 0.0769, 0, 0.6174], ["Ni", "4i", 0.2627, 0, 0.9185], ["In", "4i", 0.3221, 0, 0.2281]], "relaxed_in": "r²SCAN", "starting_structure": "a calculated one from the Open Quantum Materials Database"}, "ground_state": {"method": "r²SCAN", "program": "our DFT code", "energy_above_hull_meV_per_atom": 66, "magnetic_order": "none"}, "notes_on_the_results": {"notes": ["Within 1.5 eV of the Fermi level the density of states, per eV and atom and averaged over about 0.1 eV, is highest (2.46) at the lower end of that range. Within 1.5 eV of the Fermi level it is lowest (0.52) at +0.85 eV."]}, "run_times": {"this_property": ["Our DFT code, r²SCAN single point with density of states (9 atoms, 405 k-points, 2,312-point k-mesh for the density of states): 61 s on 16 vCPUs (AMD EPYC)."]}}